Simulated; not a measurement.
{"formula": "CsLaMo2O8", "space_group": "P-3m1", "property": "effective masses", "method": {"name": "r²SCAN without spin–orbit coupling or phonons, as the bare bands' conductivity masses, averaged over each edge's carriers at 300 K", "program": "The DFT code and BoltzTraP2 26.3.1", "known_error": "We have no test on bands as narrow as its holes', whose masses depend strongly on the functional, and whose real carriers often hop as small polarons, while in our tests the electrons' masses of 12 semiconductors were 8% off HSE06's."}, "notes": ["A carrier's mass is the harmonic mean over directions.", "The distance to the next band is the least at one k-point, among the states within 0.1 eV of the edge.", "The remaining notes are on the crystal's structure and ground state.", "In a wide-gap oxide of Ti, V, Nb, Ta, Mo or W, the gap in r²SCAN is typically 0 to 15% below the measured edge of absorption, by our tests."], "values": {"electron_mass_mₑ": 1.8, "electron_masses_by_direction_mₑ": {"in the ab plane": 1.4, "along c": 5.9}, "electron_density_of_states_mass_mₑ": 3.0, "effective_density_of_conduction_states_at_300_K_per_cm3": 1.3e+20, "conduction_bottom_at": "Γ", "distance_to_the_next_conduction_band_eV": 0.0, "hole_mass_mₑ": 5.7, "hole_masses_by_direction_mₑ": {"in the ab plane": 5.2, "along c": 7.1}, "hole_density_of_states_mass_mₑ": 13, "effective_density_of_valence_states_at_300_K_per_cm3": 1.1e+21, "valence_top_at": "M", "distance_to_the_next_valence_band_eV": 0.0}, "structure": {"cell": {"a": 6.15, "c": 8.357}, "sites": [["Cs", "1a", 0, 0, 0], ["La", "1b", 0, 0, 0.5], ["Mo", "2d", "1/3", "2/3", 0.2497], ["O", "2d", "1/3", "2/3", 0.0437], ["O", "6i", 0.1751, 0.8249, 0.3193]], "relaxed_in": "r²SCAN", "starting_structure": "a calculated one from the Open Quantum Materials Database"}, "ground_state": {"method": "r²SCAN", "program": "dft", "energy_above_hull_meV_per_atom": 45, "magnetic_order": "none"}, "notes_on_the_results": {"notes": ["Two bands meet at the conduction bottom, to within 5 meV.", "The remaining notes are on the crystal's structure and ground state.", "The crystal lies 45 meV per atom above another structure of this formula, one from our own calculations in space group P4/nnc."]}, "run_times": {"this_property": ["r²SCAN single point with band energies, 2 runs (12 atoms, 36 k-points): 10 s (bands at 31 k-points) and 14 s (bands at 46 k-points) on 4 vCPUs (AMD EPYC).", "r²SCAN single point with band energies, 3 runs (12 atoms, 36 k-points): from 8 s (bands at 200 k-points) to 15 s (bands at 320 k-points) on 16 vCPUs (AMD EPYC), summing to 31 s.", "BoltzTraP2, band interpolation and Boltzmann transport (12 atoms, 11 bands, 237 irreducible k-points): 6 s on 4 vCPUs (Intel Xeon).", "Together these used 10 vCPU-minutes."]}}